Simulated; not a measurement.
{"formula": "RbLiSO4", "space_group": "P2_1/c", "property": "Bader charges", "method": {"name": "r²SCAN, with Bader's analysis of the density", "program": "our DFT code", "known_error": "In our tests on over 100 crystals, our DFT code's and VASP's mean charges of an element differed by 0.01 e in the median, and by about 0.3 e at most, in perchlorates, where our DFT code's match a calculation with all the electrons."}, "notes": ["A Bader charge is not an oxidation state: in a salt it's usually smaller, and in an alloy it also counts how the atoms share the space.", "Our own script averages the atoms' charges, and gives any maximum of the density on a bond between two like atoms of a non-metal or metalloid to those atoms.", "The remaining notes are on the crystal's structure and ground state.", "The gap in r²SCAN is typically 20 to 30% too narrow, by our tests."], "values": {"mean_charges_e": {"Rb": 0.9, "Li": 0.91, "S": 4.09, "O": -1.47}, "mean_basin_volumes_Å3": {"Rb": 26.3, "Li": 3.0, "S": 3.5, "O": 17.2}}, "structure": {"cell": {"a": 5.278, "b": 8.757, "c": 10.483, "beta": 119.88}, "sites": [["Rb", "4e", 0.0035, 0.0054, 0.2705], ["Li", "4e", 0.3343, 0.6804, 0.591], ["S", "4e", 0.3293, 0.2051, 0.076], ["O", "4e", 0.0444, 0.2353, 0.5503], ["O", "4e", 0.335, 0.0375, 0.0908], ["O", "4e", 0.3673, 0.2476, 0.9495], ["O", "4e", 0.4295, 0.7279, 0.788]], "relaxed_in": "r²SCAN", "starting_structure": "a measured one from the Crystallography Open Database"}, "ground_state": {"method": "r²SCAN", "program": "our DFT code", "energy_above_hull_meV_per_atom": 0, "magnetic_order": "none"}, "notes_on_the_results": {"notes": ["The basins leave out 3% of the cell, where the density is under 0.001 electrons per bohr³."]}, "run_times": {"this_property": ["Our DFT code, r²SCAN single point with Bader charges (28 atoms, 90 k-points): 18 s on 16 vCPUs (AMD EPYC)."]}}